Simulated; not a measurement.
{"formula": "LiLaPdSn", "space_group": "F-43m", "property": "Bader charges", "method": {"name": "r²SCAN, with Bader's analysis of the density", "program": "our DFT code", "known_error": "In our tests on over 100 crystals, our DFT code's and VASP's mean charges of an element differed by 0.01 e in the median, and by about 0.3 e at most, in perchlorates, where our DFT code's match a calculation with all the electrons."}, "notes": ["A Bader charge is not an oxidation state: in a salt it's usually smaller, and in an alloy it also counts how the atoms share the space.", "Our own script averages the atoms' charges, and gives any maximum of the density on a bond between two like atoms of a non-metal or metalloid to those atoms.", "The values leave out spin–orbit coupling.", "The remaining notes are on the crystal's structure and ground state.", "In an intermetallic compound, boride, carbide or silicide of a transition metal, the gap in r²SCAN can be too wide as well as too narrow."], "structure": {"cell": {"a": 6.961}, "sites": [["Li", "4a", 0, 0, 0], ["La", "4c", 0.25, 0.25, 0.25], ["Pd", "4b", 0.5, 0.5, 0.5], ["Sn", "4d", 0.75, 0.75, 0.75]], "relaxed_in": "r²SCAN", "starting_structure": "a calculated one from the Open Quantum Materials Database"}, "values": {"mean_charges_e": {"Li": 0.85, "La": 1.31, "Pd": -1.15, "Sn": -1.01}, "mean_basin_volumes_Å3": {"Li": 3.8, "La": 22.9, "Pd": 24.9, "Sn": 32.7}}, "ground_state": {"method": "r²SCAN", "program": "our DFT code", "energy_above_hull_meV_per_atom": 0, "magnetic_order": "none"}, "run_times": {"this_property": ["Our DFT code, r²SCAN single point with Bader charges (4 atoms, 432 k-points): 4 s on 4 vCPUs (AMD EPYC)."]}}